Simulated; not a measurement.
{"material": "amorphous Sc₀.₆Ti₀.₄O₁.₇ on 4H-SiC", "family": "amorphous insulators on GaN and silicon carbide", "design": {"channel": "4H-SiC", "host": "Sc", "guest": "Ti", "share": 0.4, "nitrogen": 0}, "what": "one periodic stack of amorphous Sc₀.₆Ti₀.₄O₁.₇ and 4H-SiC(0001), with two interfaces", "formula": "Sc22Ti15C120H24O75Si120", "method": "Quenched from the melt with the learned potential PET-MAD, and partly relaxed in r²SCAN with the channel's inner planes held. The barriers use this stack's line-up, HSE06 edges for the channel, and dielectric-dependent PBE0 edges for the vibrating glass. The channel is two mirrored halves, whose backs are capped with hydrogen and face each other across a gap.", "check_against_measurements": {"summary": "Barriers for holes were compared with 18 photoemission values from three groups, mostly of simple oxides on GaN. A change of insulator within one group's values was 0.63 eV off, against 1.03 eV for predicting no change, but among the metal oxides alone it was hardly better than predicting no change. Barriers for electrons failed the same check (1.6 eV off, no better than no change), and oxynitrides, the interface's own dipole and the other properties are unchecked.", "properties": {"barrier for holes": {"bar": "missed, with an error in a change of 0.63 eV, where 0.5 was allowed and predicting no change gives 1.03", "least_change_taken_as_resolved": "0.65 eV"}}, "failed": {"barrier for electrons": "an error in a change of 1.63 eV, against a bar of 0.50 and 1.60 for predicting no change"}}, "known_limit": "Against 12 measured cases on GaN and SiC, ten of this method's conduction edges were within about 0.8 eV, as often high as low. MgO's was about 3 eV too low, and that of an oxide of Al and Ti 1.5 eV too high. So a change in the barrier for electrons between insulators was no better than predicting none.", "caveats": ["By our own rule, a cell is partly crystallised if its cations' strongest Bragg peak is over half a perfect crystal's. Glassy ones have 0.15 to 0.4 of it, and some lie between.", "The hybrid's gaps of these glasses can miss those of real films by about 2 eV either way. Silica's is 9.9 eV against a measured 8.9 (Afanas'ev and Stesmans, 2000), and MgO's barriers on GaN are 2.3 eV for holes and 0.1 for electrons, against a measured 1.2 and 2.8 (Supardan and colleagues, 2019)."], "quench_ps": 13.8, "partly_crystallised": false, "strongest_bragg_peak_of_the_cations": 0.299, "barriers_ev": {"electrons": -0.454, "holes": 2.549}, "r2scan_gap_at_one_k_point_ev": 1.154, "largest_force_left_ev_angstrom": 0.115, "structure_from_learned_potential": {"lattice_angstrom": [[9.228, 5.328, 0.0], [-9.228, 5.328, 0.0], [0.0, 0.0, 45.61]], "sites_fractional": [["Si", 0.9979, 0.5039, 0.6014], ["Si", 0.1645, 0.8379, 0.6002], ["Si", 0.9966, 0.0007, 0.6009], ["Si", 0.1684, 0.3362, 0.599], ["Si", 0.3284, 0.6651, 0.6015], ["Si", 0.3288, 0.1693, 0.6005], ["Si", 0.4973, 0.5041, 0.601], ["Si", 0.665, 0.8384, 0.6009], ["Si", 0.4999, 0.0065, 0.6012], ["Si", 0.6655, 0.3335, 0.6016], ["Si", 0.8301, 0.6701, 0.6006], ["Si", 0.8317, 0.1685, 0.6017], ["C", 0.1648, 0.6699, 0.5873], ["C", 0.332, 0.0033, 0.587], ["C", 0.1627, 0.1661, 0.5862], ["C", 0.3333, 0.5037, 0.586], ["C", 0.4958, 0.8355, 0.5882], ["C", 0.4987, 0.3359, 0.5881], ["C", 0.6647, 0.6696, 0.587], ["C", 0.8326, 0.003, 0.5871], ["C", 0.6664, 0.1693, 0.5867], ["C", 0.8305, 0.5023, 0.5875], ["C", 0.9971, 0.8348, 0.587], ["C", 0.9991, 0.3367, 0.5878], ["Si", 0.1665, 0.6671, 0.5459], ["Si", 0.3333, 0.0005, 0.5457], ["Si", 0.1657, 0.1661, 0.5453], ["Si", 0.3337, 0.5011, 0.5453], ["Si", 0.499, 0.8336, 0.5462], ["Si", 0.4999, 0.3338, 0.5462], ["Si", 0.6663, 0.667, 0.5458], ["Si", 0.8333, 0.0007, 0.5459], ["Si", 0.6667, 0.1671, 0.5458], ["Si", 0.8327, 0.5002, 0.546], ["Si", 0.9993, 0.8335, 0.5456], ["Si", 0.9994, 0.3339, 0.546], ["C", 0.1667, 0.5, 0.532], ["C", 0.3333, 0.8333, 0.532], ["C", 0.1667, 1.0, 0.532], ["C", 0.3333, 0.3333, 0.532], ["C", 0.5, 0.6667, 0.532], ["C", 0.5, 0.1667, 0.532], ["C", 0.6667, 0.5, 0.532], ["C", 0.8333, 0.8333, 0.532], ["C", 0.6667, 1.0, 0.532], ["C", 0.8333, 0.3333, 0.532], ["C", 0.0, 0.6667, 0.532], ["C", 0.0, 0.1667, 0.532], ["Si", 0.1667, 0.5, 0.4904], ["Si", 0.3333, 0.8333, 0.4904], ["Si", 0.1667, 1.0, 0.4904], ["Si", 0.3333, 0.3333, 0.4904], ["Si", 0.5, 0.6667, 0.4904], ["Si", 0.5, 0.1667, 0.4904], ["Si", 0.6667, 0.5, 0.4904], ["Si", 0.8333, 0.8333, 0.4904], ["Si", 0.6667, 1.0, 0.4904], ["Si", 0.8333, 0.3333, 0.4904], ["Si", 0.0, 0.6667, 0.4904], ["Si", 0.0, 0.1667, 0.4904], ["C", 0.1667, 0.6667, 0.4766], ["C", 0.3333, 0.0, 0.4766], ["C", 0.1667, 0.1667, 0.4766], ["C", 0.3333, 0.5, 0.4766], ["C", 0.5, 0.8333, 0.4766], ["C", 0.5, 0.3333, 0.4766], ["C", 0.6667, 0.6667, 0.4766], ["C", 0.8333, 0.0, 0.4766], ["C", 0.6667, 0.1667, 0.4766], ["C", 0.8333, 0.5, 0.4766], ["C", 0.0, 0.8333, 0.4766], ["C", 0.0, 0.3333, 0.4766], ["Si", 0.1667, 0.6667, 0.4352], ["Si", 0.3333, 0.0, 0.4352], ["Si", 0.1667, 0.1667, 0.4352], ["Si", 0.3333, 0.5, 0.4352], ["Si", 0.5, 0.8333, 0.4352], ["Si", 0.5, 0.3333, 0.4352], ["Si", 0.6667, 0.6667, 0.4352], ["Si", 0.8333, 0.0, 0.4352], ["Si", 0.6667, 0.1667, 0.4352], ["Si", 0.8333, 0.5, 0.4352], ["Si", 0.0, 0.8333, 0.4352], ["Si", 0.0, 0.3333, 0.4352], ["C", 1.0, 0.5, 0.4215], ["C", 0.1667, 0.8333, 0.4215], ["C", 0.0, 0.0, 0.4215], ["C", 0.1667, 0.3333, 0.4215], ["C", 0.3333, 0.6667, 0.4215], ["C", 0.3333, 0.1667, 0.4215], ["C", 0.5, 0.5, 0.4215], ["C", 0.6667, 0.8333, 0.4215], ["C", 0.5, 1.0, 0.4215], ["C", 0.6667, 0.3333, 0.4215], ["C", 0.8333, 0.6667, 0.4215], ["C", 0.8333, 0.1667, 0.4215], ["Si", 1.0, 0.5, 0.38], ["Si", 0.1667, 0.8333, 0.38], ["Si", 0.0, 0.0, 0.38], ["Si", 0.1667, 0.3333, 0.38], ["Si", 0.3333, 0.6667, 0.38], ["Si", 0.3333, 0.1667, 0.38], ["Si", 0.5, 0.5, 0.38], ["Si", 0.6667, 0.8333, 0.38], ["Si", 0.5, 1.0, 0.38], ["Si", 0.6667, 0.3333, 0.38], ["Si", 0.8333, 0.6667, 0.38], ["Si", 0.8333, 0.1667, 0.38], ["C", 0.1667, 0.6667, 0.3662], ["C", 0.3333, 0.0, 0.3662], ["C", 0.1667, 0.1667, 0.3662], ["C", 0.3333, 0.5, 0.3662], ["C", 0.5, 0.8333, 0.3662], ["C", 0.5, 0.3333, 0.3662], ["C", 0.6667, 0.6667, 0.3662], ["C", 0.8333, 0.0, 0.3662], ["C", 0.6667, 0.1667, 0.3662], ["C", 0.8333, 0.5, 0.3662], ["C", 0.0, 0.8333, 0.3662], ["C", 0.0, 0.3333, 0.3662], ["H", 0.1667, 0.6667, 0.3427], ["H", 0.3333, 0.0, 0.3427], ["H", 0.1667, 0.1667, 0.3427], ["H", 0.3333, 0.5, 0.3427], ["H", 0.5, 0.8333, 0.3427], ["H", 0.5, 0.3333, 0.3427], ["H", 0.6667, 0.6667, 0.3427], ["H", 0.8333, 0.0, 0.3427], ["H", 0.6667, 0.1667, 0.3427], ["H", 0.8333, 0.5, 0.3427], ["H", 0.0, 0.8333, 0.3427], ["H", 0.0, 0.3333, 0.3427], ["Si", 0.9988, 0.5015, 0.9989], ["Si", 0.1641, 0.8369, 0.0004], ["Si", 0.9994, 0.0022, 0.0011], ["Si", 0.1713, 0.3404, 0.0006], ["Si", 0.3344, 0.6703, 0.001], ["Si", 0.3335, 0.1682, 0.9994], ["Si", 0.4975, 0.5014, 0.9998], ["Si", 0.6673, 0.8386, 0.9999], ["Si", 0.4984, 0.0018, 0.9983], ["Si", 0.6644, 0.337, 0.997], ["Si", 0.8345, 0.6691, 0.999], ["Si", 0.8373, 0.1693, 1.0], ["C", 0.1656, 0.6695, 0.0131], ["C", 0.3328, 0.0023, 0.0137], ["C", 0.1674, 0.1697, 0.0131], ["C", 0.3351, 0.5041, 0.0149], ["C", 0.5009, 0.8374, 0.0137], ["C", 0.499, 0.3352, 0.0133], ["C", 0.6664, 0.6689, 0.0124], ["C", 0.8339, 0.0026, 0.0145], ["C", 0.668, 0.17, 0.0116], ["C", 0.8317, 0.5014, 0.0126], ["C", 0.9982, 0.8352, 0.0144], ["C", 0.0018, 0.3363, 0.0139], ["Si", 0.1662, 0.6671, 0.0549], ["Si", 0.3335, 0.0005, 0.0549], ["Si", 0.167, 0.1672, 0.055], ["Si", 0.3337, 0.5005, 0.0556], ["Si", 0.5003, 0.8344, 0.055], ["Si", 0.5, 0.3335, 0.0547], ["Si", 0.6666, 0.6669, 0.0546], ["Si", 0.8333, 0.0005, 0.0555], ["Si", 0.6668, 0.1676, 0.0541], ["Si", 0.8327, 0.4999, 0.0544], ["Si", 0.9995, 0.8333, 0.0554], ["Si", 0.0002, 0.3339, 0.0551], ["C", 0.1667, 0.5, 0.0689], ["C", 0.3333, 0.8333, 0.0689], ["C", 0.1667, 1.0, 0.0689], ["C", 0.3333, 0.3333, 0.0689], ["C", 0.5, 0.6667, 0.0689], ["C", 0.5, 0.1667, 0.0689], ["C", 0.6667, 0.5, 0.0689], ["C", 0.8333, 0.8333, 0.0689], ["C", 0.6667, 1.0, 0.0689], ["C", 0.8333, 0.3333, 0.0689], ["C", 0.0, 0.6667, 0.0689], ["C", 0.0, 0.1667, 0.0689], ["Si", 0.1667, 0.5, 0.1104], ["Si", 0.3333, 0.8333, 0.1104], ["Si", 0.1667, 1.0, 0.1104], ["Si", 0.3333, 0.3333, 0.1104], ["Si", 0.5, 0.6667, 0.1104], ["Si", 0.5, 0.1667, 0.1104], ["Si", 0.6667, 0.5, 0.1104], ["Si", 0.8333, 0.8333, 0.1104], ["Si", 0.6667, 1.0, 0.1104], ["Si", 0.8333, 0.3333, 0.1104], ["Si", 0.0, 0.6667, 0.1104], ["Si", 0.0, 0.1667, 0.1104], ["C", 0.1667, 0.6667, 0.1242], ["C", 0.3333, 0.0, 0.1242], ["C", 0.1667, 0.1667, 0.1242], ["C", 0.3333, 0.5, 0.1242], ["C", 0.5, 0.8333, 0.1242], ["C", 0.5, 0.3333, 0.1242], ["C", 0.6667, 0.6667, 0.1242], ["C", 0.8333, 0.0, 0.1242], ["C", 0.6667, 0.1667, 0.1242], ["C", 0.8333, 0.5, 0.1242], ["C", 0.0, 0.8333, 0.1242], ["C", 0.0, 0.3333, 0.1242], ["Si", 0.1667, 0.6667, 0.1656], ["Si", 0.3333, 0.0, 0.1656], ["Si", 0.1667, 0.1667, 0.1656], ["Si", 0.3333, 0.5, 0.1656], ["Si", 0.5, 0.8333, 0.1656], ["Si", 0.5, 0.3333, 0.1656], ["Si", 0.6667, 0.6667, 0.1656], ["Si", 0.8333, 0.0, 0.1656], ["Si", 0.6667, 0.1667, 0.1656], ["Si", 0.8333, 0.5, 0.1656], ["Si", 0.0, 0.8333, 0.1656], ["Si", 0.0, 0.3333, 0.1656], ["C", 1.0, 0.5, 0.1793], ["C", 0.1667, 0.8333, 0.1793], ["C", 0.0, 0.0, 0.1793], ["C", 0.1667, 0.3333, 0.1793], ["C", 0.3333, 0.6667, 0.1793], ["C", 0.3333, 0.1667, 0.1793], ["C", 0.5, 0.5, 0.1793], ["C", 0.6667, 0.8333, 0.1793], ["C", 0.5, 1.0, 0.1793], ["C", 0.6667, 0.3333, 0.1793], ["C", 0.8333, 0.6667, 0.1793], ["C", 0.8333, 0.1667, 0.1793], ["Si", 1.0, 0.5, 0.2208], ["Si", 0.1667, 0.8333, 0.2208], ["Si", 0.0, 0.0, 0.2208], ["Si", 0.1667, 0.3333, 0.2208], ["Si", 0.3333, 0.6667, 0.2208], ["Si", 0.3333, 0.1667, 0.2208], ["Si", 0.5, 0.5, 0.2208], ["Si", 0.6667, 0.8333, 0.2208], ["Si", 0.5, 1.0, 0.2208], ["Si", 0.6667, 0.3333, 0.2208], ["Si", 0.8333, 0.6667, 0.2208], ["Si", 0.8333, 0.1667, 0.2208], ["C", 0.1667, 0.6667, 0.2346], ["C", 0.3333, 0.0, 0.2346], ["C", 0.1667, 0.1667, 0.2346], ["C", 0.3333, 0.5, 0.2346], ["C", 0.5, 0.8333, 0.2346], ["C", 0.5, 0.3333, 0.2346], ["C", 0.6667, 0.6667, 0.2346], ["C", 0.8333, 0.0, 0.2346], ["C", 0.6667, 0.1667, 0.2346], ["C", 0.8333, 0.5, 0.2346], ["C", 0.0, 0.8333, 0.2346], ["C", 0.0, 0.3333, 0.2346], ["H", 0.1667, 0.6667, 0.2581], ["H", 0.3333, 0.0, 0.2581], ["H", 0.1667, 0.1667, 0.2581], ["H", 0.3333, 0.5, 0.2581], ["H", 0.5, 0.8333, 0.2581], ["H", 0.5, 0.3333, 0.2581], ["H", 0.6667, 0.6667, 0.2581], ["H", 0.8333, 0.0, 0.2581], ["H", 0.6667, 0.1667, 0.2581], ["H", 0.8333, 0.5, 0.2581], ["H", 0.0, 0.8333, 0.2581], ["H", 0.0, 0.3333, 0.2581], ["O", 0.3359, 0.8489, 0.9089], ["O", 0.8234, 0.3411, 0.6876], ["O", 0.8213, 0.1637, 0.6371], ["Ti", 0.1418, 0.3686, 0.8823], ["O", 0.4875, 0.6552, 0.6883], ["O", 0.0201, 0.4077, 0.7489], ["O", 0.646, 0.3425, 0.9617], ["Sc", 0.6826, 0.1596, 0.6652], ["O", 0.138, 0.3209, 0.686], ["O", 0.8583, 0.6593, 0.7472], ["O", 0.3927, 0.1626, 0.9044], ["O", 0.5544, 0.529, 0.7393], ["Ti", 0.9801, 0.2935, 0.7807], ["O", 0.4513, 0.9589, 0.8588], ["O", 0.1516, 0.8481, 0.9645], ["O", 0.4734, 0.2448, 0.7472], ["O", 0.8266, 0.677, 0.6374], ["O", 0.305, 0.6415, 0.6373], ["O", 0.4943, 0.5178, 0.6369], ["Ti", 0.6769, 0.458, 0.8418], ["O", 0.9908, 0.9953, 0.9645], ["Sc", 0.1745, 0.106, 0.8917], ["Sc", 0.2258, 0.8443, 0.8736], ["O", 0.3732, 0.3362, 0.6881], ["O", 0.5188, 0.1578, 0.8022], ["Ti", 0.4465, 0.563, 0.7671], ["Sc", 0.1576, 0.6449, 0.7484], ["O", 0.5241, 0.688, 0.7978], ["O", 0.1292, 0.3983, 0.8053], ["Sc", 0.5294, 0.886, 0.8969], ["Sc", 0.4524, 0.15, 0.8593], ["O", 0.5934, 0.9755, 0.7079], ["Ti", 0.8773, 0.6396, 0.7907], ["O", 0.4953, 0.6926, 0.9152], ["Sc", 0.6477, 0.6881, 0.6611], ["O", 0.6736, 0.4734, 0.7935], ["Ti", 0.987, 0.8448, 0.6678], ["O", 0.019, 0.4048, 0.8639], ["Sc", 0.0219, 0.3465, 0.9417], ["O", 0.8593, 0.0889, 0.7759], ["O", 0.3183, 0.8514, 0.7412], ["Ti", 0.673, 0.1343, 0.7955], ["Sc", 0.8238, 0.4976, 0.664], ["O", 0.4817, 0.9959, 0.9631], ["Ti", 0.5006, 0.3138, 0.7868], ["O", 0.6642, 0.3108, 0.8602], ["Sc", 0.1667, 0.6831, 0.6631], ["O", 0.1914, 0.498, 0.9151], ["O", 0.3147, 0.1635, 0.6363], ["Ti", 0.7385, 0.6798, 0.7248], ["O", 0.3326, 0.8559, 0.6822], ["O", 0.9951, 0.4884, 0.9636], ["O", 0.5023, 0.1752, 0.6929], ["Sc", 0.2841, 0.361, 0.8269], ["O", 0.1885, 0.336, 0.6339], ["O", 0.2336, 0.0218, 0.8579], ["O", 0.1859, 0.3602, 0.9646], ["Ti", 0.5134, 0.3532, 0.7091], ["Sc", 0.4671, 0.0545, 0.7313], ["Sc", 0.407, 0.7634, 0.7093], ["O", 0.8248, 0.8074, 0.6908], ["O", 0.3335, 0.6148, 0.7489], ["Sc", 0.4838, 0.328, 0.9376], ["O", 0.9961, 0.5195, 0.6372], ["O", 0.6498, 0.1134, 0.7554], ["O", 0.0513, 0.2127, 0.9089], ["O", 0.8694, 0.7969, 0.7997], ["Sc", 0.3229, 0.9797, 0.9382], ["O", 0.3349, 0.1661, 0.9629], ["Ti", 0.4942, 0.587, 0.8815], ["O", 0.5038, 0.03, 0.6369], ["Sc", 0.0031, 0.3587, 0.7055], ["O", 0.1787, 0.5838, 0.7007], ["O", 0.0492, 0.6383, 0.7853], ["O", 0.6656, 0.841, 0.6362], ["Ti", 0.9771, 0.8429, 0.9412], ["Sc", 0.155, 0.1747, 0.6629], ["O", 0.1653, 0.232, 0.8579], ["O", 0.6265, 0.9617, 0.8114], ["O", 0.1202, 0.9072, 0.9104], ["Sc", 0.7345, 0.8657, 0.7913], ["O", 0.3586, 0.3759, 0.7828], ["Sc", 0.441, 0.7931, 0.8324], ["O", 0.33, 0.5128, 0.8567], ["O", 0.2201, 0.7079, 0.8408], ["O", 0.9999, 0.9949, 0.6374], ["O", 0.3989, 0.4258, 0.9082], ["O", 0.7076, 0.829, 0.7459], ["Ti", 0.3554, 0.5455, 0.9389], ["O", 0.9927, 0.6884, 0.6819], ["O", 0.4605, 0.3273, 0.8303], ["O", 0.5534, 0.7734, 0.863], ["Ti", 0.809, 0.9936, 0.9385], ["O", 0.6768, 0.3325, 0.6377], ["O", 0.48, 0.4931, 0.9635], ["Ti", 0.7457, 0.022, 0.7343], ["O", 0.3413, 0.6638, 0.9654], ["O", 0.8911, 0.1361, 0.7137], ["Sc", 0.3186, 0.4882, 0.6665], ["O", 0.6792, 0.8606, 0.9642], ["O", 0.6779, 0.5219, 0.693], ["Sc", 0.0437, 0.5247, 0.8287], ["O", 0.8614, 0.8767, 0.9174], ["O", 0.8772, 0.5724, 0.8308], ["O", 0.1467, 0.9976, 0.6836], ["O", 0.6428, 0.5664, 0.8675], ["O", 0.1628, 0.8466, 0.6366], ["O", 0.7144, 0.0342, 0.9123], ["Sc", 0.3409, 0.024, 0.6631], ["O", 0.845, 0.3108, 0.8021], ["O", 0.8506, 0.6843, 0.963], ["O", 0.8605, 0.1665, 0.9638]]}, "structure_after_r2scan": {"lattice_angstrom": [[9.228, 5.328, 0.0], [-9.228, 5.328, 0.0], [0.0, 0.0, 45.61]], "sites_fractional": [["Si", 0.9996, 0.5004, 0.6013], ["Si", 0.1656, 0.8338, 0.6004], ["Si", 0.997, 0.9968, 0.601], ["Si", 0.1687, 0.3318, 0.5991], ["Si", 0.3296, 0.6611, 0.6018], ["Si", 0.3295, 0.1654, 0.6007], ["Si", 0.4984, 0.5001, 0.6009], ["Si", 0.6655, 0.8348, 0.6011], ["Si", 0.5006, 0.0022, 0.6009], ["Si", 0.6664, 0.3299, 0.6014], ["Si", 0.831, 0.6665, 0.6007], ["Si", 0.8334, 0.1652, 0.6013], ["C", 0.1662, 0.6668, 0.5876], ["C", 0.3325, 0.9999, 0.5872], ["C", 0.1633, 0.1627, 0.5864], ["C", 0.3337, 0.4999, 0.5864], ["C", 0.4966, 0.8319, 0.5884], ["C", 0.4994, 0.3324, 0.5883], ["C", 0.6656, 0.6667, 0.5872], ["C", 0.8331, 0.9993, 0.5872], ["C", 0.6672, 0.166, 0.5868], ["C", 0.8317, 0.4993, 0.5878], ["C", 0.9984, 0.8315, 0.5873], ["C", 0.0004, 0.3338, 0.5878], ["Si", 0.1668, 0.6667, 0.5459], ["Si", 0.3332, 0.9999, 0.5457], ["Si", 0.1657, 0.1654, 0.5454], ["Si", 0.3337, 0.5005, 0.5454], ["Si", 0.499, 0.8328, 0.5462], ["Si", 0.4999, 0.3331, 0.5461], ["Si", 0.6664, 0.6666, 0.5458], ["Si", 0.8334, 1.0, 0.5458], ["Si", 0.6668, 0.1665, 0.5457], ["Si", 0.8329, 0.4997, 0.5459], ["Si", 0.9995, 0.833, 0.5457], ["Si", 0.9998, 0.3334, 0.546], ["C", 0.1667, 0.5, 0.532], ["C", 0.3333, 0.8333, 0.532], ["C", 0.1667, 1.0, 0.532], ["C", 0.3333, 0.3333, 0.532], ["C", 0.5, 0.6667, 0.532], ["C", 0.5, 0.1667, 0.532], ["C", 0.6667, 0.5, 0.532], ["C", 0.8333, 0.8333, 0.532], ["C", 0.6667, 1.0, 0.532], ["C", 0.8333, 0.3333, 0.532], ["C", 0.0, 0.6667, 0.532], ["C", 0.0, 0.1667, 0.532], ["Si", 0.1667, 0.5, 0.4904], ["Si", 0.3333, 0.8333, 0.4904], ["Si", 0.1667, 1.0, 0.4904], ["Si", 0.3333, 0.3333, 0.4904], ["Si", 0.5, 0.6667, 0.4904], ["Si", 0.5, 0.1667, 0.4904], ["Si", 0.6667, 0.5, 0.4904], ["Si", 0.8333, 0.8333, 0.4904], ["Si", 0.6667, 1.0, 0.4904], ["Si", 0.8333, 0.3333, 0.4904], ["Si", 0.0, 0.6667, 0.4904], ["Si", 0.0, 0.1667, 0.4904], ["C", 0.1667, 0.6667, 0.4766], ["C", 0.3333, 0.0, 0.4766], ["C", 0.1667, 0.1667, 0.4766], ["C", 0.3333, 0.5, 0.4766], ["C", 0.5, 0.8333, 0.4766], ["C", 0.5, 0.3333, 0.4766], ["C", 0.6667, 0.6667, 0.4766], ["C", 0.8333, 0.0, 0.4766], ["C", 0.6667, 0.1667, 0.4766], ["C", 0.8333, 0.5, 0.4766], ["C", 0.0, 0.8333, 0.4766], ["C", 0.0, 0.3333, 0.4766], ["Si", 0.1667, 0.6667, 0.4352], ["Si", 0.3333, 0.0, 0.4352], ["Si", 0.1667, 0.1667, 0.4352], ["Si", 0.3333, 0.5, 0.4352], ["Si", 0.5, 0.8333, 0.4352], ["Si", 0.5, 0.3333, 0.4352], ["Si", 0.6667, 0.6667, 0.4352], ["Si", 0.8333, 0.0, 0.4352], ["Si", 0.6667, 0.1667, 0.4352], ["Si", 0.8333, 0.5, 0.4352], ["Si", 0.0, 0.8333, 0.4352], ["Si", 0.0, 0.3333, 0.4352], ["C", 1.0, 0.5, 0.4215], ["C", 0.1667, 0.8333, 0.4215], ["C", 0.0, 0.0, 0.4215], ["C", 0.1667, 0.3333, 0.4215], ["C", 0.3333, 0.6667, 0.4215], ["C", 0.3333, 0.1667, 0.4215], ["C", 0.5, 0.5, 0.4215], ["C", 0.6667, 0.8333, 0.4215], ["C", 0.5, 1.0, 0.4215], ["C", 0.6667, 0.3333, 0.4215], ["C", 0.8333, 0.6667, 0.4215], ["C", 0.8333, 0.1667, 0.4215], ["Si", 1.0, 0.5, 0.38], ["Si", 0.1667, 0.8333, 0.38], ["Si", 0.0, 0.0, 0.38], ["Si", 0.1667, 0.3333, 0.38], ["Si", 0.3333, 0.6667, 0.38], ["Si", 0.3333, 0.1667, 0.38], ["Si", 0.5, 0.5, 0.38], ["Si", 0.6667, 0.8333, 0.38], ["Si", 0.5, 1.0, 0.38], ["Si", 0.6667, 0.3333, 0.38], ["Si", 0.8333, 0.6667, 0.38], ["Si", 0.8333, 0.1667, 0.38], ["C", 0.1667, 0.6667, 0.3662], ["C", 0.3333, 0.0, 0.3662], ["C", 0.1667, 0.1667, 0.3662], ["C", 0.3333, 0.5, 0.3662], ["C", 0.5, 0.8333, 0.3662], ["C", 0.5, 0.3333, 0.3662], ["C", 0.6667, 0.6667, 0.3662], ["C", 0.8333, 0.0, 0.3662], ["C", 0.6667, 0.1667, 0.3662], ["C", 0.8333, 0.5, 0.3662], ["C", 0.0, 0.8333, 0.3662], ["C", 0.0, 0.3333, 0.3662], ["H", 0.1667, 0.6667, 0.3427], ["H", 0.3333, 0.0, 0.3427], ["H", 0.1667, 0.1667, 0.3427], ["H", 0.3333, 0.5, 0.3427], ["H", 0.5, 0.8333, 0.3427], ["H", 0.5, 0.3333, 0.3427], ["H", 0.6667, 0.6667, 0.3427], ["H", 0.8333, 0.0, 0.3427], ["H", 0.6667, 0.1667, 0.3427], ["H", 0.8333, 0.5, 0.3427], ["H", 0.0, 0.8333, 0.3427], ["H", 0.0, 0.3333, 0.3427], ["Si", 0.999, 0.4987, 0.999], ["Si", 0.1652, 0.834, 0.0009], ["Si", 0.0004, 0.9992, 0.0013], ["Si", 0.1712, 0.3378, 0.0007], ["Si", 0.3356, 0.6677, 0.001], ["Si", 0.3335, 0.1647, 0.9995], ["Si", 0.4975, 0.4979, 0.0], ["Si", 0.6684, 0.8362, 0.0], ["Si", 0.4994, 0.9991, 0.9989], ["Si", 0.6647, 0.334, 0.9974], ["Si", 0.8349, 0.6663, 0.9995], ["Si", 0.8382, 0.1666, 0.0001], ["C", 0.1666, 0.6667, 0.013], ["C", 0.3336, 0.9998, 0.0139], ["C", 0.1679, 0.1676, 0.013], ["C", 0.3355, 0.5017, 0.0148], ["C", 0.5017, 0.8348, 0.0137], ["C", 0.4991, 0.3323, 0.0134], ["C", 0.6666, 0.6663, 0.0123], ["C", 0.8348, 0.0002, 0.0145], ["C", 0.6689, 0.1678, 0.0117], ["C", 0.8323, 0.499, 0.0127], ["C", 0.999, 0.8327, 0.0146], ["C", 0.0021, 0.3341, 0.0139], ["Si", 0.1664, 0.6665, 0.0549], ["Si", 0.3335, 0.0001, 0.0551], ["Si", 0.167, 0.1669, 0.055], ["Si", 0.3337, 0.5001, 0.0556], ["Si", 0.5004, 0.8338, 0.0551], ["Si", 0.4998, 0.3329, 0.0548], ["Si", 0.6665, 0.6663, 0.0546], ["Si", 0.8334, 0.0, 0.0555], ["Si", 0.6671, 0.1672, 0.0542], ["Si", 0.8327, 0.4994, 0.0545], ["Si", 0.9996, 0.8329, 0.0555], ["Si", 0.0002, 0.3334, 0.0551], ["C", 0.1667, 0.5, 0.0689], ["C", 0.3333, 0.8333, 0.0689], ["C", 0.1667, 1.0, 0.0689], ["C", 0.3333, 0.3333, 0.0689], ["C", 0.5, 0.6667, 0.0689], ["C", 0.5, 0.1667, 0.0689], ["C", 0.6667, 0.5, 0.0689], ["C", 0.8333, 0.8333, 0.0689], ["C", 0.6667, 1.0, 0.0689], ["C", 0.8333, 0.3333, 0.0689], ["C", 0.0, 0.6667, 0.0689], ["C", 0.0, 0.1667, 0.0689], ["Si", 0.1667, 0.5, 0.1104], ["Si", 0.3333, 0.8333, 0.1104], ["Si", 0.1667, 1.0, 0.1104], ["Si", 0.3333, 0.3333, 0.1104], ["Si", 0.5, 0.6667, 0.1104], ["Si", 0.5, 0.1667, 0.1104], ["Si", 0.6667, 0.5, 0.1104], ["Si", 0.8333, 0.8333, 0.1104], ["Si", 0.6667, 1.0, 0.1104], ["Si", 0.8333, 0.3333, 0.1104], ["Si", 0.0, 0.6667, 0.1104], ["Si", 0.0, 0.1667, 0.1104], ["C", 0.1667, 0.6667, 0.1242], ["C", 0.3333, 0.0, 0.1242], ["C", 0.1667, 0.1667, 0.1242], ["C", 0.3333, 0.5, 0.1242], ["C", 0.5, 0.8333, 0.1242], ["C", 0.5, 0.3333, 0.1242], ["C", 0.6667, 0.6667, 0.1242], ["C", 0.8333, 0.0, 0.1242], ["C", 0.6667, 0.1667, 0.1242], ["C", 0.8333, 0.5, 0.1242], ["C", 0.0, 0.8333, 0.1242], ["C", 0.0, 0.3333, 0.1242], ["Si", 0.1667, 0.6667, 0.1656], ["Si", 0.3333, 0.0, 0.1656], ["Si", 0.1667, 0.1667, 0.1656], ["Si", 0.3333, 0.5, 0.1656], ["Si", 0.5, 0.8333, 0.1656], ["Si", 0.5, 0.3333, 0.1656], ["Si", 0.6667, 0.6667, 0.1656], ["Si", 0.8333, 0.0, 0.1656], ["Si", 0.6667, 0.1667, 0.1656], ["Si", 0.8333, 0.5, 0.1656], ["Si", 0.0, 0.8333, 0.1656], ["Si", 0.0, 0.3333, 0.1656], ["C", 1.0, 0.5, 0.1793], ["C", 0.1667, 0.8333, 0.1793], ["C", 0.0, 0.0, 0.1793], ["C", 0.1667, 0.3333, 0.1793], ["C", 0.3333, 0.6667, 0.1793], ["C", 0.3333, 0.1667, 0.1793], ["C", 0.5, 0.5, 0.1793], ["C", 0.6667, 0.8333, 0.1793], ["C", 0.5, 1.0, 0.1793], ["C", 0.6667, 0.3333, 0.1793], ["C", 0.8333, 0.6667, 0.1793], ["C", 0.8333, 0.1667, 0.1793], ["Si", 1.0, 0.5, 0.2208], ["Si", 0.1667, 0.8333, 0.2208], ["Si", 0.0, 0.0, 0.2208], ["Si", 0.1667, 0.3333, 0.2208], ["Si", 0.3333, 0.6667, 0.2208], ["Si", 0.3333, 0.1667, 0.2208], ["Si", 0.5, 0.5, 0.2208], ["Si", 0.6667, 0.8333, 0.2208], ["Si", 0.5, 1.0, 0.2208], ["Si", 0.6667, 0.3333, 0.2208], ["Si", 0.8333, 0.6667, 0.2208], ["Si", 0.8333, 0.1667, 0.2208], ["C", 0.1667, 0.6667, 0.2346], ["C", 0.3333, 0.0, 0.2346], ["C", 0.1667, 0.1667, 0.2346], ["C", 0.3333, 0.5, 0.2346], ["C", 0.5, 0.8333, 0.2346], ["C", 0.5, 0.3333, 0.2346], ["C", 0.6667, 0.6667, 0.2346], ["C", 0.8333, 0.0, 0.2346], ["C", 0.6667, 0.1667, 0.2346], ["C", 0.8333, 0.5, 0.2346], ["C", 0.0, 0.8333, 0.2346], ["C", 0.0, 0.3333, 0.2346], ["H", 0.1667, 0.6667, 0.2581], ["H", 0.3333, 0.0, 0.2581], ["H", 0.1667, 0.1667, 0.2581], ["H", 0.3333, 0.5, 0.2581], ["H", 0.5, 0.8333, 0.2581], ["H", 0.5, 0.3333, 0.2581], ["H", 0.6667, 0.6667, 0.2581], ["H", 0.8333, 0.0, 0.2581], ["H", 0.6667, 0.1667, 0.2581], ["H", 0.8333, 0.5, 0.2581], ["H", 0.0, 0.8333, 0.2581], ["H", 0.0, 0.3333, 0.2581], ["O", 0.3463, 0.8391, 0.9095], ["O", 0.8281, 0.333, 0.6873], ["O", 0.8275, 0.1604, 0.6369], ["Ti", 0.1551, 0.3546, 0.8842], ["O", 0.4882, 0.6402, 0.6887], ["O", 0.0237, 0.3901, 0.7497], ["O", 0.6451, 0.3377, 0.962], ["Sc", 0.6865, 0.1563, 0.6636], ["O", 0.1461, 0.315, 0.687], ["O", 0.8627, 0.6378, 0.7476], ["O", 0.3935, 0.1494, 0.9043], ["O", 0.5614, 0.5123, 0.7395], ["Ti", 0.9836, 0.2715, 0.7808], ["O", 0.4553, 0.9367, 0.8589], ["O", 0.154, 0.8439, 0.965], ["O", 0.4801, 0.2267, 0.7472], ["O", 0.8286, 0.6706, 0.6377], ["O", 0.3089, 0.6367, 0.6379], ["O", 0.4977, 0.5108, 0.6371], ["Ti", 0.6804, 0.4352, 0.8425], ["O", 0.9936, 0.9891, 0.9646], ["Sc", 0.1763, 0.0838, 0.8912], ["Sc", 0.2313, 0.8227, 0.8744], ["O", 0.3777, 0.3209, 0.6881], ["O", 0.5216, 0.1349, 0.8026], ["Ti", 0.451, 0.5431, 0.7668], ["Sc", 0.1602, 0.6279, 0.7489], ["O", 0.5308, 0.6632, 0.7982], ["O", 0.1321, 0.3735, 0.8058], ["Sc", 0.5397, 0.8753, 0.897], ["Sc", 0.4546, 0.1284, 0.8594], ["O", 0.5943, 0.9525, 0.7094], ["Ti", 0.8815, 0.6163, 0.7914], ["O", 0.5029, 0.6811, 0.9154], ["Sc", 0.651, 0.6831, 0.6611], ["O", 0.6798, 0.4491, 0.7934], ["Ti", 0.9895, 0.8361, 0.6674], ["O", 0.0307, 0.3852, 0.8644], ["Sc", 0.021, 0.3445, 0.9414], ["O", 0.8649, 0.0678, 0.7764], ["O", 0.324, 0.8337, 0.7429], ["Ti", 0.6749, 0.1092, 0.7958], ["Sc", 0.8286, 0.4902, 0.6635], ["O", 0.4842, 0.9918, 0.9636], ["Ti", 0.5061, 0.292, 0.7868], ["O", 0.6687, 0.2881, 0.8604], ["Sc", 0.1697, 0.6761, 0.6637], ["O", 0.1938, 0.4914, 0.9151], ["O", 0.3148, 0.1557, 0.6366], ["Ti", 0.746, 0.6626, 0.7247], ["O", 0.3339, 0.8498, 0.6842], ["O", 0.9951, 0.4845, 0.9637], ["O", 0.5086, 0.1613, 0.6929], ["Sc", 0.2959, 0.3497, 0.8274], ["O", 0.1876, 0.3275, 0.6343], ["O", 0.2375, 0.9993, 0.8582], ["O", 0.1848, 0.3578, 0.9646], ["Ti", 0.5182, 0.3377, 0.7087], ["Sc", 0.4697, 0.0344, 0.7306], ["Sc", 0.406, 0.7458, 0.7098], ["O", 0.8271, 0.7952, 0.6915], ["O", 0.3359, 0.5961, 0.7497], ["Sc", 0.4828, 0.3184, 0.9379], ["O", 0.0003, 0.5144, 0.6374], ["O", 0.6522, 0.0904, 0.7558], ["O", 0.0578, 0.2023, 0.9096], ["O", 0.8728, 0.7725, 0.801], ["Sc", 0.3269, 0.9698, 0.9385], ["O", 0.3347, 0.1586, 0.963], ["Ti", 0.5053, 0.5755, 0.8821], ["O", 0.504, 0.0217, 0.637], ["Sc", 0.0047, 0.3458, 0.7058], ["O", 0.1757, 0.5754, 0.7022], ["O", 0.0537, 0.6166, 0.7864], ["O", 0.6663, 0.8348, 0.6366], ["Ti", 0.9808, 0.8338, 0.9417], ["Sc", 0.1541, 0.1646, 0.6629], ["O", 0.1856, 0.2234, 0.8592], ["O", 0.628, 0.9358, 0.8112], ["O", 0.1233, 0.8886, 0.9105], ["Sc", 0.7406, 0.8441, 0.7916], ["O", 0.367, 0.3576, 0.7831], ["Sc", 0.445, 0.7648, 0.8336], ["O", 0.349, 0.5092, 0.8557], ["O", 0.2248, 0.684, 0.842], ["O", 0.9998, 0.9879, 0.6376], ["O", 0.3925, 0.4135, 0.908], ["O", 0.7151, 0.8097, 0.7467], ["Ti", 0.3567, 0.5389, 0.9394], ["O", 0.9954, 0.6806, 0.6821], ["O", 0.4669, 0.3068, 0.8306], ["O", 0.5705, 0.7621, 0.8637], ["Ti", 0.8168, 0.989, 0.9391], ["O", 0.6787, 0.326, 0.6376], ["O", 0.4781, 0.4842, 0.9636], ["Ti", 0.7496, 0.0022, 0.7345], ["O", 0.3445, 0.6599, 0.9653], ["O", 0.8938, 0.1225, 0.7142], ["Sc", 0.3234, 0.4773, 0.6655], ["O", 0.6833, 0.8575, 0.9642], ["O", 0.6817, 0.5072, 0.6932], ["Sc", 0.0486, 0.5011, 0.8294], ["O", 0.8703, 0.8737, 0.9174], ["O", 0.8804, 0.5471, 0.8312], ["O", 0.1474, 0.9889, 0.6839], ["O", 0.6485, 0.5408, 0.8696], ["O", 0.1652, 0.8391, 0.6372], ["O", 0.7215, 0.0283, 0.9126], ["Sc", 0.3428, 0.0155, 0.663], ["O", 0.8475, 0.2863, 0.8023], ["O", 0.8509, 0.6794, 0.9634], ["O", 0.8649, 0.1632, 0.9639]]}, "definitions": "The barrier for holes is the channel's valence edge less the insulator's, and that for electrons is the insulator's conduction edge less the channel's. By our own rule, the glass's valence edge passes over one filled level for every 20 anions, which in oxides usually puts it 0.2 to 0.7 eV under the highest, and with nitrogen can put it further. Its conduction edge passes over up to as many empty levels that are spread over fewer than ten atoms.", "run_times": ["r²SCAN and HSE06 on the channel's crystal (8 atoms): 8 s on 16 vCPUs (Intel Xeon).", "melt, quench and vibrations of the glass with PET-MAD, 6 runs (108 atoms): 1,281 to 2,616 s each on 4 vCPUs (AMD EPYC, Intel Xeon).", "r²SCAN relaxation of the glass in the DFT code, 6 runs (108 atoms): 129 to 663 s each on 16 vCPUs (AMD EPYC, Intel Xeon).", "levels of the glass in the DFT code, once with HSE06 and twice with dielectric-dependent PBE0, 6 runs (108 atoms): 391 to 522 s each on 16 vCPUs (AMD EPYC, Intel Xeon).", "melt and quench of the insulator on the channel with PET-MAD, 10 runs (280 atoms): 583 to 1,623 s each on 16 vCPUs (AMD EPYC, Intel Xeon).", "r²SCAN relaxation of the stack in the DFT code, 10 runs (376 atoms): 268 to 751 s each on 16 vCPUs (AMD EPYC, Intel Xeon)."]}